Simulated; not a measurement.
{"material": "La₃Sn₇ on AlSb(001)", "family": "metallic compounds on III–V and II–VI semiconductors", "design": {"semiconductor": "AlSb", "face": "(001)", "contact": "La3Sn7"}, "name": "La₃Sn₇ on AlSb(001)", "semiconductor": "AlSb", "semiconductor_face": "(001)", "contact": "La3Sn7", "contact_structure": "relaxed from COD 1563210", "contact_space_group": "Cmmm", "spin": "none, so any magnetic order is left out", "terminating_element": null, "segregated_element": null, "method": "Periodic cells of alternating semiconductor and contact, each with two interfaces and its own orientation of the contact, which takes the strain. The learned potential PET-MAD chose each cell's endings and arrangement. Our DFT code then relaxed all but the semiconductor's middle in r²SCAN (PAW, 480 eV). A barrier joins r²SCAN's Fermi level to the bulk's HSE06 band edges through the electrostatic potential in that middle, with spin–orbit coupling in the valence edge. It and the interface energy are means of the cell's two interfaces. The interface energy is against the bulk semiconductor and the strained contact, whose strain energy is the learned potential's, at the chemical potentials given, which are in the middle of any range that is left free, and against the pure element for any added atoms. That with no reservoir has each cell at the potentials that favour it least, of those that the two crystals allow. A relaxation has settled once its forces are under 0.12 eV/Å and the next step promises under 0.03 eV, or once they are under 0.35 eV/Å and two steps have gained under 0.03 eV.", "check_against_measurements": {"summary": "This method failed its comparison with measurements on such contacts. Against 47 published barriers of cleanly laid contacts on III–V crystals, nearly all pure metals and two on an antimony-covered face, it was 0.30 eV off (root mean square), and 0.19 eV too low on average. The difference between two contacts on one crystal was 0.22 eV off, which is worse than the 0.17 eV of predicting none, though the difference between two semiconductors under one metal did beat that. These compounds, the ordered alloys and interface energies are unchecked. So these values are this method's, and aren't known to be a real contact's.", "properties": {}}, "notes": ["every interface is clean and at 0 K; the search lets the outer 3 to 4 Å of each crystal mix, which for a reactive metal can take up most or all of the contact, as that may be only 11 Å thick", "the search is short and can miss the lowest arrangement, and the barriers have no image lowering or band bending", "the k-mesh is shifted to leave out the zone's centre, so states at a band's very edge aren't sampled; a negative barrier means that the Fermi level lies in the band, and its size is rough", "VASP supplied the band edges' small steps from the k-mesh to the true extrema, and the spin–orbit shift"], "caution": "Some of these results are doubtful; see the notes after them.", "electron_barrier_eV": 0.45, "hole_barrier_eV": 1.12, "hse06_band_gap_eV": 1.57, "interface_energy_J_per_m2": -0.19, "interface_energy_with_no_reservoir_J_per_m2": 0.53, "values_are": "means over the cells", "cells_without_a_result": 0, "barrier_standard_error_eV": 0.14, "barrier_standard_error_is": "from the 0.14 eV by which such a contact's cells usually scatter", "chemical_potentials_against_the_elements_eV": {"Al": -0.27, "Sb": -0.27, "La": -1.26, "Sn": -0.54}, "cells": [{"contact_face": "(010)", "contact_strains_percent": [6.7, 4.1], "area_angstrom2": 95.5, "formula": "Al35La26Sb41Sn48", "electron_barrier_eV": 0.45, "hole_barrier_eV": 1.12, "interface_energy_J_per_m2": -0.19, "k_mesh": [4, 4, 1], "largest_force_eV_per_angstrom": 0.078, "relaxation_settled": true, "thickest_mixed_layer_angstrom": 2.7, "contact_atoms": 74, "contact_atoms_over_3.6_angstrom_from_the_semiconductors": 58, "structure_from_the_learned_potential": {"lattice_angstrom": [[4.37, 8.74, 0.0], [-8.74, 4.37, 0.0], [3.344, -2.225, 46.438]], "species": ["Sn", "Sn", "Sn", "Sn", "Sn", "Sn", "Sn", "Sn", "La", "La", "La", "La", "La", "Sb", "Sb", "Sb", "Sb", "Sb", "Al", "Al", "Al", "Al", "Al", "Sb", "Sb", "Sb", "Sb", "Sb", "Al", "Al", "Al", "Al", "Al", "Sb", "Sb", "Sb", "Sb", "Sb", "Al", "Al", "Al", "Al", "Al", "Sb", "Sb", "Sb", "Sb", "Sb", "Al", "Al", "Al", "Al", "Al", "Sb", "Sb", "Sb", "Sb", "Sb", "Al", "Al", "Al", "Al", "Al", "Sb", "Sb", "Sb", "Sb", "Sb", "Al", "Al", "Al", "Al", "Al", "Sb", "Sb", "Sb", "Sb", "Sb", "Al", "Al", "Al", "Al", "Al", "Sb", "Sb", "Sb", "Sb", "Sb", "La", "La", "La", "La", "La", "Sn", "Sn", "Sn", "Sn", "Sb", "Sn", "Sn", "Sn", "Sn", "La", "La", "La", "La", "Sn", "Sn", "Sn", "Sn", "Sn", "Sn", "Sn", "Sn", "Sn", "Sn", "Sn", "Sn", "La", "La", "La", "La", "Sn", "Sn", "Sn", "Sn", "Sn", "Sn", "Sn", "Sn", "La", "La", "La", "La", "Sn", "Sn", "Sn", "Sn", "Sn", "Sn", "Sn", "Sn", "La", "La", "La", "La", "Sn", "Sn", "Sn", "Sn"], "cartesian_positions_angstrom": [[-6.517, 6.088, -13.846], [0.457, 4.397, -13.834], [-2.218, 2.647, -13.846], [3.906, 8.715, -13.83], [-2.1, 10.899, -13.835], [-2.265, 6.581, -13.835], [-0.022, 8.656, -13.82], [-4.338, 8.83, -13.819], [0.002, 2.192, -11.391], [-0.002, 6.545, -11.297], [-4.355, 2.196, -11.306], [-4.385, 6.556, -11.307], [-4.365, 10.95, -11.295], [-2.183, 8.745, -10.162], [2.177, 8.749, -10.142], [-6.544, 8.743, -10.141], [-2.186, 4.38, -10.123], [-6.552, 4.369, -10.121], [-4.356, 8.742, -8.482], [-0.006, 8.738, -8.482], [-0.008, 0.007, -8.475], [0.014, 4.363, -8.476], [-4.365, 4.37, -8.467], [-4.371, 2.18, -6.96], [-4.368, 6.56, -6.96], [-4.368, 10.927, -6.963], [0.0, 2.185, -6.954], [-0.001, 6.553, -6.964], [2.185, 6.555, -5.408], [-2.185, 2.185, -5.408], [-2.185, 6.555, -5.408], [-2.185, 10.925, -5.408], [-6.555, 6.555, -5.408], [2.185, 8.74, -3.863], [-2.185, 4.37, -3.863], [-2.185, 8.74, -3.863], [-6.555, 4.37, -3.863], [2.185, 4.37, -3.863], [-4.37, 8.74, -2.318], [0.0, 0.0, -2.318], [0.0, 4.37, -2.318], [0.0, 8.74, -2.318], [-4.37, 4.37, -2.318], [-4.37, 10.925, -0.772], [0.0, 2.185, -0.772], [0.0, 6.555, -0.772], [-4.37, 2.185, -0.772], [-4.37, 6.555, -0.772], [-2.185, 6.555, 0.772], [-2.185, 10.925, 0.772], [-6.555, 6.555, 0.772], [2.185, 6.555, 0.772], [-2.185, 2.185, 0.772], [-2.185, 8.74, 2.318], [-6.555, 4.37, 2.318], [2.185, 4.37, 2.318], [2.185, 8.74, 2.318], [-2.185, 4.37, 2.318], [0.0, 4.37, 3.863], [0.0, 8.74, 3.863], [-4.37, 4.37, 3.863], [-4.37, 8.74, 3.863], [-4.37, 13.11, 3.863], [0.0, 6.555, 5.408], [-4.37, 2.185, 5.408], [-4.37, 6.555, 5.408], [-4.37, 10.925, 5.408], [0.0, 2.185, 5.408], [-6.554, 6.562, 6.939], [2.183, 6.563, 6.942], [-2.186, 2.178, 6.943], [-2.189, 6.543, 6.942], [-2.187, 10.922, 6.929], [-6.566, 4.368, 8.473], [2.189, 8.74, 8.498], [-2.177, 8.737, 8.475], [-6.545, 8.748, 8.5], [-2.195, 4.359, 8.511], [-4.409, 4.348, 10.008], [-4.342, 8.764, 10.005], [-0.005, 8.742, 10.003], [0.007, 0.01, 10.01], [0.006, 4.367, 10.015], [-4.382, 6.559, 11.657], [-0.008, 6.578, 11.651], [0.011, 2.164, 11.67], [-0.045, 10.895, 11.688], [-4.326, 10.952, 11.685], [-2.226, 4.33, 12.745], [-6.516, 8.789, 12.788], [-6.554, 4.406, 12.907], [-2.191, 8.694, 12.894], [2.181, 8.733, 12.976], [-0.031, 4.355, 15.013], [-4.437, 4.292, 15.462], [-4.288, 8.812, 15.473], [-2.228, 6.389, 15.47], [1.996, 6.547, 15.457], [-6.509, 6.707, 15.488], [-4.208, 12.874, 15.491], [-0.135, 9.021, 15.46], [-1.992, 2.171, 15.504], [0.103, 4.368, 18.18], [-4.326, 6.498, 18.124], [2.224, 8.639, 17.981], [-2.132, 10.95, 17.642], [-5.316, 9.778, 18.178], [-1.068, 7.618, 18.058], [-7.61, 5.468, 18.091], [-3.192, 3.229, 18.112], [1.08, 6.587, 20.341], [-3.111, 8.754, 20.217], [-0.976, 2.095, 20.298], [-5.524, 4.298, 20.238], [-6.448, 7.668, 20.396], [-2.132, 5.383, 20.385], [-4.271, 11.934, 20.301], [0.044, 9.88, 20.233], [0.084, 4.323, 22.532], [-4.304, 6.505, 22.493], [2.234, 8.713, 22.493], [-2.086, 10.875, 22.508], [-5.4, 9.796, 23.027], [-1.008, 7.562, 23.072], [-7.563, 5.409, 23.056], [-3.196, 3.272, 23.038], [-6.485, 7.604, 25.17], [-2.108, 5.428, 25.156], [-4.293, 11.991, 25.134], [0.072, 9.784, 25.17], [1.177, 6.514, 25.778], [-3.218, 8.704, 25.648], [-1.034, 2.142, 25.656], [-5.385, 4.326, 25.749], [-5.344, 9.635, 27.911], [-1.065, 7.766, 27.9], [-7.601, 5.55, 27.873], [-3.185, 3.097, 27.885], [-0.08, 4.273, 27.94], [-4.152, 6.55, 27.925], [2.408, 8.759, 27.948], [-2.261, 10.853, 27.923], [-1.028, 2.155, 30.487], [-5.393, 4.328, 30.077], [1.162, 6.514, 29.969], [-3.213, 8.704, 30.505], [-6.489, 7.581, 30.062], [-2.138, 5.43, 30.077], [-4.282, 11.988, 30.079], [0.072, 9.818, 30.068]]}, "structure_relaxed_in_r2scan": {"lattice_angstrom": [[4.37, 8.74, 0.0], [-8.74, 4.37, 0.0], [3.352, -2.216, 46.511]], "species": ["Sn", "Sn", "Sn", "Sn", "Sn", "Sn", "Sn", "Sn", "La", "La", "La", "La", "La", "Sb", "Sb", "Sb", "Sb", "Sb", "Al", "Al", "Al", "Al", "Al", "Sb", "Sb", "Sb", "Sb", "Sb", "Al", "Al", "Al", "Al", "Al", "Sb", "Sb", "Sb", "Sb", "Sb", "Al", "Al", "Al", "Al", "Al", "Sb", "Sb", "Sb", "Sb", "Sb", "Al", "Al", "Al", "Al", "Al", "Sb", "Sb", "Sb", "Sb", "Sb", "Al", "Al", "Al", "Al", "Al", "Sb", "Sb", "Sb", "Sb", "Sb", "Al", "Al", "Al", "Al", "Al", "Sb", "Sb", "Sb", "Sb", "Sb", "Al", "Al", "Al", "Al", "Al", "Sb", "Sb", "Sb", "Sb", "Sb", "La", "La", "La", "La", "La", "Sn", "Sn", "Sn", "Sn", "Sb", "Sn", "Sn", "Sn", "Sn", "La", "La", "La", "La", "Sn", "Sn", "Sn", "Sn", "Sn", "Sn", "Sn", "Sn", "Sn", "Sn", "Sn", "Sn", "La", "La", "La", "La", "Sn", "Sn", "Sn", "Sn", "Sn", "Sn", "Sn", "Sn", "La", "La", "La", "La", "Sn", "Sn", "Sn", "Sn", "Sn", "Sn", "Sn", "Sn", "La", "La", "La", "La", "Sn", "Sn", "Sn", "Sn"], "cartesian_positions_angstrom": [[-6.523, 6.01, -13.88], [0.553, 4.396, -13.847], [-2.225, 2.721, -13.887], [3.816, 8.719, -13.844], [-2.101, 10.922, -13.89], [-2.258, 6.56, -13.88], [0.02, 8.647, -13.852], [-4.371, 8.829, -13.863], [-0.001, 2.187, -11.428], [-0.011, 6.534, -11.357], [-4.341, 2.189, -11.375], [-4.402, 6.554, -11.375], [-4.354, 10.949, -11.365], [-2.184, 8.741, -10.125], [2.174, 8.743, -10.116], [-6.541, 8.737, -10.114], [-2.191, 4.376, -10.096], [-6.549, 4.366, -10.093], [-4.36, 8.745, -8.48], [-0.007, 8.735, -8.48], [-0.01, -0.001, -8.486], [0.01, 4.37, -8.486], [-4.369, 4.37, -8.467], [-4.372, 2.18, -6.94], [-4.368, 6.56, -6.941], [-4.37, 10.929, -6.943], [-0.0, 2.184, -6.952], [0.0, 6.551, -6.944], [2.185, 6.555, -5.408], [-2.185, 2.185, -5.408], [-2.185, 6.555, -5.408], [-2.185, 10.925, -5.408], [-6.555, 6.555, -5.408], [2.185, 8.74, -3.863], [-2.185, 4.37, -3.863], [-2.185, 8.74, -3.863], [-6.555, 4.37, -3.863], [2.185, 4.37, -3.863], [-4.37, 8.74, -2.318], [0.0, 0.0, -2.318], [0.0, 4.37, -2.318], [0.0, 8.74, -2.318], [-4.37, 4.37, -2.318], [-4.37, 10.925, -0.772], [0.0, 2.185, -0.772], [0.0, 6.555, -0.772], [-4.37, 2.185, -0.772], [-4.37, 6.555, -0.772], [-2.185, 6.555, 0.772], [-2.185, 10.925, 0.772], [-6.555, 6.555, 0.772], [2.185, 6.555, 0.772], [-2.185, 2.185, 0.772], [-2.185, 8.74, 2.318], [-6.555, 4.37, 2.318], [2.185, 4.37, 2.318], [2.185, 8.74, 2.318], [-2.185, 4.37, 2.318], [0.0, 4.37, 3.863], [0.0, 8.74, 3.863], [-4.37, 4.37, 3.863], [-4.37, 8.74, 3.863], [-4.37, 13.11, 3.863], [0.0, 6.555, 5.408], [-4.37, 2.185, 5.408], [-4.37, 6.555, 5.408], [-4.37, 10.925, 5.408], [0.0, 2.185, 5.408], [-6.553, 6.56, 6.951], [2.184, 6.557, 6.949], [-2.183, 2.182, 6.948], [-2.187, 6.547, 6.952], [-2.185, 10.924, 6.938], [-6.569, 4.365, 8.467], [2.185, 8.739, 8.475], [-2.176, 8.741, 8.469], [-6.556, 8.746, 8.497], [-2.189, 4.36, 8.5], [-4.401, 4.335, 10.009], [-4.348, 8.77, 10.01], [0.004, 8.725, 10.012], [-0.007, 0.011, 10.017], [-0.002, 4.361, 10.041], [-4.378, 6.552, 11.602], [-0.001, 6.577, 11.647], [-0.007, 2.149, 11.654], [-0.04, 10.881, 11.655], [-4.344, 10.963, 11.66], [-2.254, 4.317, 12.789], [-6.499, 8.784, 12.804], [-6.558, 4.417, 12.959], [-2.195, 8.683, 12.93], [2.165, 8.72, 13.09], [-0.022, 4.341, 14.984], [-4.401, 4.272, 15.465], [-4.308, 8.888, 15.485], [-2.163, 6.424, 15.475], [1.982, 6.453, 15.473], [-6.55, 6.67, 15.505], [-4.169, 12.838, 15.502], [-0.241, 9.15, 15.47], [-1.984, 2.194, 15.531], [0.133, 4.384, 18.105], [-4.334, 6.518, 18.083], [2.225, 8.628, 17.964], [-2.148, 10.942, 17.672], [-5.337, 9.771, 18.222], [-1.036, 7.614, 18.058], [-7.642, 5.483, 18.128], [-3.197, 3.228, 18.117], [1.095, 6.582, 20.318], [-3.102, 8.728, 20.213], [-1.024, 2.128, 20.268], [-5.539, 4.331, 20.214], [-6.48, 7.62, 20.36], [-2.113, 5.401, 20.282], [-4.267, 11.965, 20.235], [0.048, 9.857, 20.184], [0.05, 4.333, 22.546], [-4.264, 6.495, 22.499], [2.264, 8.707, 22.496], [-2.108, 10.893, 22.486], [-5.414, 9.761, 23.01], [-0.993, 7.624, 23.041], [-7.541, 5.445, 23.039], [-3.209, 3.229, 23.038], [-6.46, 7.644, 25.19], [-2.121, 5.41, 25.194], [-4.307, 11.96, 25.17], [0.083, 9.812, 25.178], [1.17, 6.535, 25.742], [-3.189, 8.713, 25.674], [-1.006, 2.141, 25.657], [-5.397, 4.341, 25.749], [-5.325, 9.69, 27.976], [-1.079, 7.733, 27.983], [-7.625, 5.526, 27.968], [-3.153, 3.156, 27.961], [-0.035, 4.268, 27.98], [-4.162, 6.558, 27.972], [2.37, 8.782, 27.981], [-2.23, 10.853, 27.986], [-1.029, 2.155, 30.5], [-5.385, 4.344, 30.121], [1.169, 6.52, 30.01], [-3.209, 8.71, 30.526], [-6.488, 7.591, 30.058], [-2.133, 5.423, 30.085], [-4.274, 11.99, 30.088], [0.072, 9.835, 30.065]]}}], "notes_on_the_results": {"notes": ["in cell 1 the two interfaces together are rich in the semiconductor's anions, as the search could choose among a face's endings and add atoms; a real contact with fewer to draw on could have another barrier", "in its cell the two crystals have mixed, so the interface isn't abrupt: the barrier there is that of the mixed layer found, and not of the contact's own crystal and face, and the interface energy includes the heat of that reaction, as far as this thin cell and short search let it go", "the search could add or remove atoms at the chemical potentials given, as if from a reservoir, and the interface energy includes what that gained; had the two crystals been their only source, with pure elements left over, the same cells would give 0.53 J/m², or less if those elements reacted in turn"]}, "run_times": ["structure search with the learned potential PET-MAD, 2 runs (50 to 150 atoms): 420 to 549 s each on 16 vCPUs (AMD EPYC, Intel Xeon).", "r²SCAN relaxation in our DFT code (150 atoms): 244 s on 16 vCPUs (AMD EPYC).", "r²SCAN single point in our DFT code (150 atoms): 1,501 s on 60 vCPUs (Intel Xeon)."]}